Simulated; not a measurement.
{"formula": "Ag2BiSbS4", "space_group": "Imma", "property": "point defect", "of": {"defect": "Bi vacancy"}, "method": {"name": "HSE06 supercell at one k-point, with the atoms held where r²SCAN left them after a search in PBEsol, and corrected for its size", "program": "VASP 6.6.1, with our DFT code for the band gap and the permittivities, and pydefect 0.10.1 for the correction"}, "notes": ["Charges from +3 to −3 were calculated, in a supercell of 64 atoms whose images lie 11.2 Å apart. There, at one mean-value k-point, away from Γ, VASP relaxed 33 defect structures with PBEsol, and then, with r²SCAN, the best at each charge that the defect held. A relaxation stops, often at its first step in the second functional, once it is predicted to gain under 4 meV more in the first or 8 meV in the second, and that gain is counted. One that runs out of steps may have up to 50 meV left. The size correction (after Kumagai and Oba) uses a static permittivity taken as 85 to over 200 by axis. In our DFT code's perturbation theory with r²SCAN a polar vibration is imaginary, at 45i cm⁻¹, so the crystal has no static permittivity of its own, and that vibration is taken as real and very soft.", "At a charge of −1 or above, the vacancy's holes can bond the anions around it in many ways. So further starting structures brought those anions together, or moved one towards the empty site. The most promising new structures, if any, were also relaxed in r²SCAN, and count where it finds them clearly lower. A still lower one isn't ruled out.", "Only the nearest neighbours are listed, so longer bonds may be left out.", "A shallow level's depth isn't the hybrid's own, since the model takes its mass and permittivity from the study in r²SCAN.", "The remaining notes are on the crystal's structure and ground state.", "r²SCAN puts Cu's and Ag's filled d levels too high, so such a compound's gap is typically 0.6 to 1.1 eV too narrow, and can close.", "With spin–orbit coupling a gap in r²SCAN is usually too narrow, so it needn't be nearer the real one than the gap without."], "caution": "Some of these results are doubtful; see the notes after them.", "values": {"host_band_gap_eV": 1.01, "stable_charges": [0, -1, -2, -3], "transition_levels": [{"charges": "0/-1", "above_valence_band_eV": 0.0, "below_conduction_band_eV": 1.01, "kind": "shallow acceptor"}, {"charges": "-1/-2", "above_valence_band_eV": 0.0, "below_conduction_band_eV": 1.01, "kind": "shallow acceptor"}, {"charges": "-2/-3", "above_valence_band_eV": 0.0, "below_conduction_band_eV": 1.01, "kind": "shallow acceptor"}]}, "structure": {"cell": {"a": 7.874, "b": 7.937, "c": 11.179}, "sites": [["Ag", "4a", 0, 0, 0], ["Ag", "4c", 0.25, 0.25, 0.25], ["Bi", "4b", 0, 0, 0.5], ["Sb", "4d", 0.25, 0.25, 0.75], ["S", "8h", 0, 0.002, 0.7528], ["S", "8i", 0.2445, 0.25, 0.999]], "relaxed_in": "r²SCAN", "starting_structure": "a calculated one from the Alexandria database"}, "ground_state": {"method": "r²SCAN", "program": "our DFT code", "energy_above_hull_meV_per_atom": 46, "magnetic_order": "none"}, "notes_on_the_results": {"notes": ["By its imaginary polar vibration the perfect crystal would distort at 0 K, and these numbers are for the undistorted form.", "VASP then ran HSE06 on two of the defect's structures and on the perfect cell, with the atoms held. Those are the states that were stable in r²SCAN or might become so, and the hybrid hasn't tested any other charge. The valence-band top is the perfect cell's highest level, moved by r²SCAN's step from its k-point to the true top, and the gap of 1.0 eV is HSE06's by our DFT code. These values leave out spin–orbit coupling, which narrows the ground state's gap by 0.21 eV.", "As the Fermi level rises through the gap, the defect's charge goes from 0 to −1, then −2, then −3. (0/−1) is shallow: no deeper state of its hole was found, and a hydrogen-like model with a calculated band mass of 0.39 free-electron masses binds it by under 0.01 eV. (−1/−2) is shallow: no deeper state of its hole was found, and a hydrogen-like model with a calculated band mass of 0.39 free-electron masses binds it by under 0.01 eV. (−2/−3) is shallow: no deeper state of its hole was found, and a hydrogen-like model with a calculated band mass of 0.39 free-electron masses binds it by under 0.01 eV. No positive state was found to be stable in the gap.", "Counting from the valence-band top, the study from r²SCAN's energies, in the same gap, has (0/−1) shallow, under 0.01 eV from the valence-band top by a hydrogen-like model; (−1/−2) shallow, under 0.01 eV from the valence-band top by a hydrogen-like model; (−2/−3) shallow, under 0.01 eV from the valence-band top by a hydrogen-like model.", "At a charge of −3, one Ag atom nearby moves 2.0 Å, and then has 4 S at 2.44 to 2.80 Å and 2 Ag at 2.85 to 2.93 Å.", "In HSE06 some of the charge is in a band at a charge of −2, so that state is left out.", "These further numbers aren't settled. A state at a charge of −2 isn't counted, since some of the charge is in a band. If it is counted, then by HSE06's own states, at −2 and −3, (−2/−3) lies 0.19 eV inside the valence band. The energy of so spread a hole depends on the cell. At its one k-point, the perfect crystal's highest filled level lies 0.37 eV below the valence-band top, and the hole gains up to 0.09 eV by exchange with itself."], "on_the_method": {"known_error": "This sort of defect wasn't checked systematically, but donors' levels deeper than 0.1 eV were 0.3 eV from measured ones on average, and anion vacancies' 0.5 eV."}}, "run_times": {"this_property": ["Our DFT code, r²SCAN single point (16 atoms, 3×3×3 k-mesh): 14 s on 4 vCPUs (Intel Xeon).", "Our DFT code, HSE06 single point with band energies (16 atoms, 48 k-points, bands at 8 k-points): 2.1 min on 16 vCPUs (AMD EPYC).", "Our DFT code, HSE06 single point (16 atoms, 48 k-points): 65 s on 16 vCPUs (AMD EPYC).", "Our DFT code, r²SCAN single point with band energies (16 atoms, 4×4×4 k-mesh, bands at 4 k-points): 18 s on 4 vCPUs (Intel Xeon).", "Our DFT code, r²SCAN DFPT Γ-point phonons, permittivity and Born charges with their ground state (16 atoms, 48 k-points, 5×5×5 k-mesh for the density and further k-points of its own for the field's response): 3.7 min on 16 vCPUs (Intel Xeon).", "pydefect, finite-size charge corrections, 39 runs: 2 to 4 s each on 4 vCPUs, summing to 94 s.", "Its runs, timed or not, include those on the perfect crystal, and the semilocal search for the defect's structures."]}}